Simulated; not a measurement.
{"formula": "C16H18N2O3S", "space_group": "P-1", "property": "electric field gradients and quadrupole couplings", "method": {"name": "r²SCAN+rVV10", "program": "dft", "known_error": "In our tests on 74 crystals, 83 quadrupole couplings of various elements lay typically 10% from the measured ones, and within 25% four times in five, though small ones can be far off."}, "notes": ["The gradients are for atoms at rest. Vzz is the tensor's principal value of largest size. A coupling is the size of eQVzz/h, for the isotope's tabulated quadrupole moment Q (Stone, IAEA, INDC(NDS)-0833, 2021). A site's number counts its element's sites in the structure's order.", "Our tests had no ²H, and no ¹⁴N in a molecule. Where water or a CH₃, NH₃ or NH₄ group turns, a measured coupling is an average, and can be far smaller.", "The remaining notes are on the crystal's structure and ground state.", "In a crystal of molecules, the gap in r²SCAN+rVV10 was typically 35 to 45% narrower than by G₀W₀ in our tests."], "caution": "Some of these results are doubtful; see the notes after them.", "structure": {"cell": {"a": 7.263, "b": 9.021, "c": 12.18, "alpha": 81.43, "beta": 72.8, "gamma": 74.11}, "sites": [["C", "2i", 0.0748, 0.0563, 0.1424], ["C", "2i", 0.1023, 0.9125, 0.2025], ["C", "2i", 0.1744, 0.0735, 0.0265], ["C", "2i", 0.2205, 0.5207, 0.8833], ["C", "2i", 0.2139, 0.3361, 0.3634], ["C", "2i", 0.2321, 0.7849, 0.1453], ["C", "2i", 0.2401, 0.4178, 0.6033], ["C", "2i", 0.2414, 0.4068, 0.7992], ["C", "2i", 0.2447, 0.479, 0.3926], ["C", "2i", 0.2531, 0.517, 0.4968], ["C", "2i", 0.2641, 0.6256, 0.2004], ["C", "2i", 0.274, 0.6731, 0.4769], ["C", "2i", 0.2904, 0.966, 0.4816], ["C", "2i", 0.3012, 0.947, 0.9672], ["C", "2i", 0.3289, 0.8028, 0.028], ["C", "2i", 0.4019, 0.9651, 0.8411], ["H", "2i", 0.0269, 0.8451, 0.8135], ["H", "2i", 0.0221, 0.8984, 0.292], ["H", "2i", 0.0762, 0.6036, 0.8961], ["H", "2i", 0.1146, 0.3547, 0.8213], ["H", "2i", 0.1161, 0.3605, 0.3068], ["H", "2i", 0.1492, 0.1864, 0.9802], ["H", "2i", 0.1526, 0.2729, 0.4427], ["H", "2i", 0.1617, 1.0016, 0.4467], ["H", "2i", 0.2331, 0.4619, 0.9667], ["H", "2i", 0.2883, 0.0535, 0.5349], ["H", "2i", 0.3372, 0.5833, 0.8519], ["H", "2i", 0.3206, 0.0663, 0.799], ["H", "2i", 0.3549, 0.2633, 0.3181], ["H", "2i", 0.3765, 0.3136, 0.7913], ["H", "2i", 0.4256, 0.9479, 0.4108], ["H", "2i", 0.4264, 0.7018, 0.9847], ["H", "2i", 0.4112, 0.8637, 0.7989], ["H", "2i", 0.4466, 1.0228, 0.1735], ["O", "2i", 0.2184, 0.2864, 0.6175], ["O", "2i", 0.2528, 0.4917, 0.6877], ["O", "2i", 0.2935, 0.5116, 0.1495], ["N", "2i", 0.2621, 0.6074, 0.3182], ["N", "2i", 0.281, 0.7263, 0.3693], ["S", "2i", 0.2824, 0.7915, 0.5746]], "relaxed_in": "r²SCAN+rVV10", "starting_structure": "a measured one from the Crystallography Open Database"}, "values": {"sites": {"C1": {"Vzz_1e21_V_per_m2": 2.99, "asymmetry": 0.08}, "C2": {"Vzz_1e21_V_per_m2": 3.2, "asymmetry": 0.22}, "C3": {"Vzz_1e21_V_per_m2": 3.02, "asymmetry": 0.22}, "C4": {"Vzz_1e21_V_per_m2": 0.78, "asymmetry": 0.21}, "C5": {"Vzz_1e21_V_per_m2": 1.49, "asymmetry": 0.54}, "C6": {"Vzz_1e21_V_per_m2": 1.92, "asymmetry": 0.98}, "C7": {"Vzz_1e21_V_per_m2": -3.15, "asymmetry": 0.88}, "C8": {"Vzz_1e21_V_per_m2": 4.94, "asymmetry": 0.06}, "C9": {"Vzz_1e21_V_per_m2": -3.06, "asymmetry": 0.42}, "C10": {"Vzz_1e21_V_per_m2": -0.44, "asymmetry": 0.34}, "C11": {"Vzz_1e21_V_per_m2": -3.37, "asymmetry": 0.95}, "C12": {"Vzz_1e21_V_per_m2": 1.48, "asymmetry": 0.76}, "C13": {"Vzz_1e21_V_per_m2": 2.81, "asymmetry": 0.07}, "C14": {"Vzz_1e21_V_per_m2": 3.03, "asymmetry": 0.24}, "C15": {"Vzz_1e21_V_per_m2": 2.98, "asymmetry": 0.13}, "C16": {"Vzz_1e21_V_per_m2": 0.79, "asymmetry": 0.36}, "H1": {"Vzz_1e21_V_per_m2": 2.87, "asymmetry": 0.06, "isotope": "2H", "quadrupole_coupling_size_MHz": 0.198, "highest_NQR_line_MHz": 0.152}, "H2": {"Vzz_1e21_V_per_m2": 2.9, "asymmetry": 0.07, "isotope": "2H", "quadrupole_coupling_size_MHz": 0.201, "highest_NQR_line_MHz": 0.154}, "H3": {"Vzz_1e21_V_per_m2": 2.83, "asymmetry": 0.02, "isotope": "2H", "quadrupole_coupling_size_MHz": 0.196, "highest_NQR_line_MHz": 0.148}, "H4": {"Vzz_1e21_V_per_m2": 2.69, "asymmetry": 0.1, "isotope": "2H", "quadrupole_coupling_size_MHz": 0.186, "highest_NQR_line_MHz": 0.144}, "H5": {"Vzz_1e21_V_per_m2": 2.81, "asymmetry": 0.05, "isotope": "2H", "quadrupole_coupling_size_MHz": 0.194, "highest_NQR_line_MHz": 0.148}, "H6": {"Vzz_1e21_V_per_m2": 2.9, "asymmetry": 0.07, "isotope": "2H", "quadrupole_coupling_size_MHz": 0.2, "highest_NQR_line_MHz": 0.154}, "H7": {"Vzz_1e21_V_per_m2": 2.81, "asymmetry": 0.04, "isotope": "2H", "quadrupole_coupling_size_MHz": 0.194, "highest_NQR_line_MHz": 0.148}, "H8": {"Vzz_1e21_V_per_m2": 2.8, "asymmetry": 0.04, "isotope": "2H", "quadrupole_coupling_size_MHz": 0.193, "highest_NQR_line_MHz": 0.147}, "H9": {"Vzz_1e21_V_per_m2": 2.78, "asymmetry": 0.02, "isotope": "2H", "quadrupole_coupling_size_MHz": 0.192, "highest_NQR_line_MHz": 0.145}, "H10": {"Vzz_1e21_V_per_m2": 2.71, "asymmetry": 0.04, "isotope": "2H", "quadrupole_coupling_size_MHz": 0.187, "highest_NQR_line_MHz": 0.142}, "H11": {"Vzz_1e21_V_per_m2": 2.8, "asymmetry": 0.04, "isotope": "2H", "quadrupole_coupling_size_MHz": 0.193, "highest_NQR_line_MHz": 0.147}, "H12": {"Vzz_1e21_V_per_m2": 2.77, "asymmetry": 0.04, "isotope": "2H", "quadrupole_coupling_size_MHz": 0.191, "highest_NQR_line_MHz": 0.145}, "H13": {"Vzz_1e21_V_per_m2": 2.84, "asymmetry": 0.04, "isotope": "2H", "quadrupole_coupling_size_MHz": 0.196, "highest_NQR_line_MHz": 0.149}, "H14": {"Vzz_1e21_V_per_m2": 2.64, "asymmetry": 0.06, "isotope": "2H", "quadrupole_coupling_size_MHz": 0.182, "highest_NQR_line_MHz": 0.14}, "H15": {"Vzz_1e21_V_per_m2": 2.79, "asymmetry": 0.03, "isotope": "2H", "quadrupole_coupling_size_MHz": 0.193, "highest_NQR_line_MHz": 0.146}, "H16": {"Vzz_1e21_V_per_m2": 2.79, "asymmetry": 0.06, "isotope": "2H", "quadrupole_coupling_size_MHz": 0.193, "highest_NQR_line_MHz": 0.148}, "H17": {"Vzz_1e21_V_per_m2": 2.83, "asymmetry": 0.04, "isotope": "2H", "quadrupole_coupling_size_MHz": 0.195, "highest_NQR_line_MHz": 0.148}, "H18": {"Vzz_1e21_V_per_m2": 2.74, "asymmetry": 0.02, "isotope": "2H", "quadrupole_coupling_size_MHz": 0.19, "highest_NQR_line_MHz": 0.143}, "O1": {"Vzz_1e21_V_per_m2": -14.5, "asymmetry": 0.13, "isotope": "17O", "quadrupole_coupling_size_MHz": 9.0, "highest_NQR_line_MHz": 2.69}, "O2": {"Vzz_1e21_V_per_m2": 15.1, "asymmetry": 0.4, "isotope": "17O", "quadrupole_coupling_size_MHz": 9.37, "highest_NQR_line_MHz": 2.73}, "O3": {"Vzz_1e21_V_per_m2": -16.7, "asymmetry": 0.1, "isotope": "17O", "quadrupole_coupling_size_MHz": 10.3, "highest_NQR_line_MHz": 3.1}, "N1": {"Vzz_1e21_V_per_m2": -6.5, "asymmetry": 0.51, "Vzz_axis": "at 89° to its shortest bond (to N)", "isotope": "14N", "quadrupole_coupling_size_MHz": 3.21, "highest_NQR_line_MHz": 2.82}, "N2": {"Vzz_1e21_V_per_m2": 9.24, "asymmetry": 0.82, "Vzz_axis": "at 55° to its shortest bond (to C)", "isotope": "14N", "quadrupole_coupling_size_MHz": 4.57, "highest_NQR_line_MHz": 4.36}, "S": {"Vzz_1e21_V_per_m2": -22.9, "asymmetry": 0.84, "isotope": "33S", "quadrupole_coupling_size_MHz": 38.5, "highest_NQR_line_MHz": 21.4}}}, "ground_state": {"method": "r²SCAN+rVV10", "program": "dft", "energy_above_hull_meV_per_atom": 193, "magnetic_order": "none"}, "notes_on_the_results": {"notes": ["By Löwdin's projections, N1's p orbital along the axis of Vzz holds 1.48 electrons, and the two across it 1.14 each on average; N2's p orbital along the axis of Vzz holds 0.97 electrons, and the two across it 1.41 each on average. These counts move charge from anions to cations, so they compare only between sites with like neighbours, and to about 0.03 electron. In our tests such counts followed large changes of a gradient, but not always those of about 10%.", "Where the asymmetry is near 1, Vzz's sign and axis say little.", "The remaining notes are on the crystal's structure and ground state.", "Its volume ends 8% smaller than in the measured structure from which it began. The calculation leaves out thermal and zero-point expansion."]}, "run_times": {"this_property": ["r²SCAN+rVV10 single point with electric field gradients (80 atoms, 60 k-points): 15 s on 16 vCPUs (AMD EPYC).", "r²SCAN+rVV10 single point (80 atoms, 60 k-points): 74 s on 16 vCPUs (Intel Xeon).", "Together these used 24 vCPU-minutes."]}}